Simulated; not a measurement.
{"formula": "ZrSnSi2O7", "space_group": "C2", "property": "large polarons", "method": {"name": "r²SCAN, by Fröhlich's model and Feynman's solution of it, from the band masses, the Born charges and the vibrations at Γ", "program": "dft", "known_error": "In our tests on six simple semiconductors and halides, the electrons' coupling lay within 20% of the value that follows from measurements in five (listed by Devreese, arXiv:cond-mat/0004497) and was half of it in CuCl (whose measured phonon we took from memory), and holes, edges of d or f bands and compounds of Pb, Bi or Po weren't tested."}, "notes": ["Spin–orbit coupling is left out. Where an edge is made of the levels of Sn, other than s levels, it can change that carrier's mass severalfold, and the other values change with the mass.", "Masses are in electron masses, at the polar phonons' energy from each band edge, and α is the Fröhlich coupling. The model leaves out short-range forces, which can trap a carrier whatever its α.", "Here k is in the reciprocal vectors of the cell that is given.", "The remaining notes are on the crystal's structure and ground state.", "The gap in r²SCAN is typically 20 to 30% too narrow, by our tests."], "structure": {"cell": {"a": 7.02, "b": 8.729, "c": 4.664, "beta": 100.35}, "sites": [["Zr", "2a", 0, 0, 0], ["Sn", "2a", 0, 0.3923, 0], ["Si", "4c", 0.2116, 0.6828, 0.4285], ["O", "2b", 0, 0.6304, 0.5], ["O", "4c", 0.1375, 0.1949, 0.2633], ["O", "4c", 0.1836, 0.8407, 0.2375], ["O", "4c", 0.2082, 0.0462, 0.7556]], "relaxed_in": "r²SCAN", "starting_structure": "a calculated one from the Open Quantum Materials Database"}, "values": {"electron_frohlich_coupling": 5.0, "electron_polaron_binding_meV": 262, "electron_polaron_mass_m_e": null, "hole_frohlich_coupling": 6.87, "hole_polaron_binding_meV": null, "hole_polaron_mass_m_e": null, "mean_longitudinal_polar_phonon_meV": 48}, "ground_state": {"method": "r²SCAN", "program": "dft", "energy_above_hull_meV_per_atom": 100, "magnetic_order": "none"}, "notes_on_the_results": {"notes": ["ε∞ is 3.91 and ε₀ is too large to be sure of, and 1/ε∞ − 1/ε₀, as a mean over directions, is 0.220. The longitudinal polar modes that screen most lie between 10 and 131 meV. One mean stands for them only roughly.", "Electrons, at the zone-boundary point k = (0, 0, 0.5): the conductivity mass is 1.3, and α uses ⟨√m⟩² = 1.5. Summed over the polar modes, α is 5.00, and with a mean phonon of 49 meV the length √(ħ/2mω) is 7.3 Å. The polaron is bound by 262 meV, and its mass is 6.5. With the band's anisotropy, the coupling adds to the polaron's mass, to first order, as α = 5.90 would in a round band. By direction and band, the masses run from about 0.71 to 4.3 or more, so one mass stands for them only roughly. The polaron's mass counts as no value, since at so strong a coupling it rises steeply with any error in α, and the carrier may trap itself.", "Holes, at the zone-boundary point k = (0, 0, 0.5): the conductivity mass is 2.3, and α uses ⟨√m⟩² = 2.7. Summed over the polar modes, α is 6.87, and with a mean phonon of 48 meV the length √(ħ/2mω) is 5.4 Å. The polaron is bound by 378 meV, and its mass is 54. With the band's anisotropy, the coupling adds to the polaron's mass, to first order, as α = 9.08 would in a round band. By direction and band, the masses run from about 0.94 to 17 or more, so one mass stands for them only roughly. The polaron's binding and mass count as no value, since so strongly coupled a carrier may well trap itself and hop, which a large polaron's model doesn't describe.", "Each band within 0.12 eV of an edge is calculated out to 0.4 Å⁻¹ from it, and interpolated smoothly between the calculated directions. The conductivity mass is from the carriers' mean squared speed in those bands, by Boltzmann's weights. Their kT is set to two fifths of the phonons' energy, so that a parabolic band's current would be carried at that energy.", "For the coupling and the range of masses, a band is taken as a parabola in each direction, which understates α and the polaron's mass where it flattens further out. Where it doesn't reach the phonons' energy, the parabola is fitted where it comes nearest to that, and is rough. In the coupling, a split-off band counts by its Boltzmann factor at 300 K, or is left out if it's over 0.04 eV away and flat in some direction. A polaron's mass is the conductivity mass times the factor that Feynman's whole solution gives for the ellipsoid that best fits its band."]}, "run_times": {"this_property": ["r²SCAN DFPT Γ-point phonons, permittivity and Born charges with their ground state (11 atoms, 75 k-points, further k-points of its own for the field's response): 45 s on 16 vCPUs (Intel Xeon).", "r²SCAN single point with band energies, 2 runs (11 atoms, 75 k-points): 9 s (bands at 10 k-points) and 26 s (bands at 105 k-points) on 4 vCPUs (Intel Xeon).", "Together these used 14 vCPU-minutes."]}}